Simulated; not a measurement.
{"formula": "AcMgGeBr", "space_group": "R-3m", "property": "one free layer's structure and bands, and the energy to peel it off the crystal", "method": {"name": "r²SCAN+rVV10, with HSE06 for the gap that is marked so", "program": "dft", "known_error": "In our tests its exfoliation energies lay within the wide scatter of measurements for three crystals and 35% under the one measurement for a fourth, the gaps of 11 monolayers were on average a fifth narrower than tunnelling spectra give on a substrate (which itself narrows them), and the ionisation energies of three dichalcogenides were within 0.15 eV of the usual values on a substrate, so that with the narrow gaps their affinities came out 0.4 to 0.6 eV too large, while wide-gap BN's ionisation energy was 1.5 eV too small. Those tests were all without HSE06."}, "notes": ["The layer's other figures leave out spin–orbit coupling.", "The shortest contact between the crystal's layers is Br–Br.", "The layer was relaxed with about 14 Å of vacuum between its images, keeping its symmetry, and wasn't tested for distortions or unstable vibrations. Its cell is converged to about 0.3% by its stress, with any steps made between relaxations in fixed cells.", "The space group and the ground state are the bulk crystal's, as are the sizes of the errors in the later notes, though their warnings about the method hold for the layer too.", "The remaining notes are on the crystal's structure and ground state.", "The gap in r²SCAN+rVV10 is typically 20 to 30% too narrow, by our tests."], "caution": "Some of these results are doubtful; see the notes after them.", "structure": {"free_layer": {"layer_group_in_its_standard_setting": "p-3m1", "cell": {"a": 4.545, "b": 4.545, "gamma": 120.0}, "columns": ["element", "x", "y", "height_Å"], "atoms": [["Ac", 0.0, 0.0, -3.548], ["Ac", 0.0, 0.0, 3.548], ["Mg", 0.3333, 0.6667, -0.92], ["Mg", 0.6667, 0.3333, 0.92], ["Ge", 0.6667, 0.3333, -1.846], ["Ge", 0.3333, 0.6667, 1.846], ["Br", 0.3333, 0.6667, -5.417], ["Br", 0.6667, 0.3333, 5.417]], "relaxed_in": "r²SCAN+rVV10"}, "bulk_crystal": {"cell": {"a": 4.559, "c": 40.787}, "sites": [["Ac", "6c", 0, 0, 0.0869], ["Mg", "6c", 0, 0, 0.3108], ["Ge", "6c", 0, 0, 0.3786], ["Br", "6c", 0, 0, 0.2013]], "relaxed_in": "r²SCAN+rVV10", "starting_structure": "a calculated one from the Alexandria database"}}, "values": {"exfoliation_energy_meV_per_Å2": 12.5, "exfoliation_energy_meV_per_atom": 28, "layer_band_gap_eV": 1.23, "layer_gap_is_direct": false, "layer_least_direct_gap_eV": 1.38, "layer_valence_top_at": "Γ", "layer_conduction_bottom_at": "M", "layer_band_gap_hse06_eV": 1.46, "layer_band_gap_with_spin_orbit_eV": 1.19, "layer_ionisation_energy_eV": 4.7, "layer_electron_affinity_eV": 3.47, "layer_magnetic_order": "none", "layer_thickness_between_outermost_nuclei_Å": 10.83, "layer_strain_when_freed_percent": -0.3, "layer_spacing_in_the_crystal_Å": 13.6, "shortest_contact_between_layers_Å": 3.86}, "ground_state": {"method": "r²SCAN+rVV10", "program": "dft", "energy_above_hull_meV_per_atom": 1, "magnetic_order": "none"}, "notes_on_the_results": {"notes": ["Where the edges lie is less sure than the gap, since other valleys may come close.", "In HSE06, by the DFT code, at the same positions and without spin–orbit coupling, the layer's gap is 1.46 eV, indirect by 0.18 eV. The crystal's gap in HSE06 is 1.36 eV.", "In the DFT code's r²SCAN+rVV10, the layer's gap is 1.19 eV with spin–orbit coupling and 1.23 eV without."]}, "run_times": {"this_property": ["r²SCAN+rVV10 single point, 8 runs (8 atoms): from 17 s to 37 s (both of those: 50 k-points) on 4 vCPUs (Intel Xeon), summing to 3.6 min.", "r²SCAN+rVV10 relaxation in a fixed cell, 3 runs (8 atoms, 25 k-points, cell with vacuum): from 56 s (3 steps) to 85 s (5 steps) on 4 vCPUs (Intel Xeon), summing to 3.7 min.", "r²SCAN+rVV10 single point with band energies, 4 runs (8 atoms, 25 k-points, cell with vacuum): from 36 s to 46 s (both of those: bands at 27 k-points) on 4 vCPUs (Intel Xeon), summing to 2.7 min.", "HSE06 single point (8 atoms, 36 k-points, cell with vacuum): 13 s on 16 vCPUs (AMD EPYC).", "HSE06 single point with band energies (8 atoms, 100 k-points, bands at 1 k-point): 31 s on 32 vCPUs (Intel Xeon).", "r²SCAN+rVV10+SOC single point with band energies (8 atoms, 25 k-points, bands at 8 k-points, cell with vacuum): 33 s on 16 vCPUs (AMD EPYC).", "Together these used 69 vCPU-minutes."]}}